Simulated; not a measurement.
{"formula": "Sn2SeS", "space_group": "P2_1/m", "property": "Bader charges", "method": {"name": "r²SCAN+rVV10, with Bader's analysis of the density", "program": "our DFT code", "known_error": "In our tests on over 100 crystals, our DFT code's and VASP's mean charges of an element differed by 0.01 e in the median, and by about 0.3 e at most, in perchlorates, where our DFT code's match a calculation with all the electrons."}, "notes": ["A Bader charge is not an oxidation state: in a salt it's usually smaller, and in an alloy it also counts how the atoms share the space.", "Our own script averages the atoms' charges, and gives any maximum of the density on a bond between two like atoms of a non-metal or metalloid to those atoms.", "The values leave out spin–orbit coupling."], "caution": "The crystal's structure or ground state is in some doubt; see the notes after the results.", "structure": {"cell": {"a": 4.536, "b": 4.039, "c": 11.308, "beta": 90.18}, "sites": [["Sn", "2e", 0.1095, 0.25, 0.3748], ["Sn", "2e", 0.3598, 0.25, 0.8895], ["Se", "2e", 0.4822, 0.25, 0.6506], ["S", "2e", 0.011, 0.25, 0.1445]], "relaxed_in": "r²SCAN+rVV10", "starting_structure": "a calculated one from the Open Quantum Materials Database"}, "values": {"mean_charges_e": {"Sn": 0.94, "Se": -0.88, "S": -1.01}, "mean_basin_volumes_Å3": {"Sn": 23.5, "Se": 29.7, "S": 26.9}}, "ground_state": {"method": "r²SCAN+rVV10", "program": "our DFT code", "energy_above_hull_meV_per_atom": 4, "magnetic_order": "none"}, "notes_on_the_results": {"notes": ["The remaining notes are on the crystal's structure and ground state.", "At its size, the gap in r²SCAN+rVV10 is typically 20 to 40% too narrow, by our tests, and can be under half the real one."]}, "run_times": {"this_property": ["Our DFT code, r²SCAN+rVV10 single point with Bader charges (8 atoms, 192 k-points): 33 s on 4 vCPUs (AMD EPYC)."]}}